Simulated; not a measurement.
{"formula": "Y4O4Se3", "space_group": "Amm2", "property": "elastic stiffness", "method": {"name": "r²SCAN, from the stresses under strains of about 1% with the atoms relaxed, at 0 K", "program": "dft", "known_error": "In our tests of r²SCAN on semiconductors and insulators without moments, the bulk modulus was typically 6% from the measured one (167 crystals), and the shear modulus 4%, mostly too high (57)."}, "notes": ["The constants are the independent ones, in Voigt's notation, with x along a and y in the plane of a and b.", "The first three moduli are a polycrystal's, as Hill's means of Reuss's and Voigt's bounds, and they give the sound speeds and the Debye temperature. The hydrostatic bulk modulus is a single crystal's, in the limit of zero pressure. The minimum conductivity is Cahill's estimate of what vibrations alone would carry in the same solid fully disordered, at high temperature, and isn't the crystal's.", "An elastically stable crystal can still have unstable vibrations.", "The remaining notes are on the crystal's structure and ground state.", "The gap in r²SCAN is typically 20 to 30% too narrow, by our tests."], "caution": "Some of these results are doubtful; see the notes after them.", "values": {"bulk_modulus_GPa": 95.8, "shear_modulus_GPa": 37.2, "young_modulus_GPa": 98.8, "poisson_ratio": 0.33, "elastically_stable": true, "elastic_constants_GPa": {"C11": 199, "C12": 51.9, "C13": 48.2, "C22": 205, "C23": 60.8, "C33": 146, "C44": 49.1, "C55": 7.6, "C66": 61.4}, "density_g_per_cm3": 5.5, "hydrostatic_bulk_modulus_GPa": 94.7, "bulk_modulus_bounds_GPa": [94.7, 96.8], "shear_modulus_bounds_GPa": [24.8, 49.5], "universal_anisotropy_index": 5.0, "bulk_over_shear_modulus": 2.58, "young_moduli_along_x_y_z_GPa": [177, 174, 122], "linear_compressibilities_along_x_y_z_per_TPa": [3.2, 2.68, 4.67], "longitudinal_sound_speed_km_per_s": 5.14, "transverse_sound_speed_km_per_s": 2.6, "mean_sound_speed_km_per_s": 2.91, "debye_temperature_K": 331, "minimum_lattice_thermal_conductivity_W_per_m_K": 0.84}, "structure": {"cell": {"a": 8.306, "b": 3.843, "c": 12.414}, "sites": [["Y", "2a", 0, 0, 0], ["Y", "2b", 0.5, 0, 0.016], ["Y", "4c", 0.2378, 0, 0.676], ["O", "2a", 0, 0, 0.5861], ["O", "2b", 0.5, 0, 0.6126], ["O", "4c", 0.2451, 0, 0.0816], ["Se", "2a", 0, 0, 0.3105], ["Se", "4c", 0.3521, 0, 0.3504]], "relaxed_in": "r²SCAN", "starting_structure": "a calculated one from the Alexandria database"}, "ground_state": {"method": "r²SCAN", "program": "dft", "energy_above_hull_meV_per_atom": 1, "magnetic_order": "none"}, "notes_on_the_results": {"notes": ["The crystal is so anisotropic that its polycrystal's shear modulus, and what follows from that, is only a rough guide."]}, "run_times": {"this_property": ["r²SCAN relaxation in a fixed cell for the elastic constants, 6 runs (11 atoms, 96 k-points): from 16 s (5 steps) to 25 s (6 steps) on 16 vCPUs (AMD EPYC), summing to 2.0 min.", "r²SCAN relaxation in a fixed cell for the elastic constants (11 atoms, 96 k-points, 2 steps): 30 s on 4 vCPUs (AMD EPYC).", "Together these used 34 vCPU-minutes."]}}